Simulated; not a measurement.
{"formula": "Ca3Cu7Si4", "space_group": "C2/m", "property": "orbital make-up of the electronic states", "method": {"name": "r²SCAN, with Löwdin's projections of the states", "program": "our DFT code", "known_error": "In our tests on 61 crystals, our DFT code and VASP agreed within 0.05 eV on a centre and 1 point on a share nine times in ten, but another choice of orbitals often changes a share by 10 to 60% of itself, and typically moves a centre by 0.1 eV, or by 0.3 for an early metal's d and 0.7 for a metal's p."}, "notes": ["Our DFT code projects the states on free atoms' orbitals, made orthogonal by Löwdin's method, and our own script averages over energy, so counts and shares are approximate.", "A shell's centre is the mean energy of the middle 80% of its filled states, over all its element's atoms, and its marks are the means around their 10% and 90% points. Its count includes its share of the bonds, so a formally empty shell has one too.", "Energies are from the Fermi level, and states are counted down to −12 eV, or −17 for Si 3p. A shell may have gaps between its marks, so its centre is a mean and needn't be a level. Weight in a distant band can pull a mark far out, and the centre too.", "Densities of states are of both spins, and are converged to about 5%, except beside narrow peaks and in dips. Those at the Fermi level are averaged over about 0.1 eV, so beside a steep edge they take in its tail.", "The rest of the states lies in shells that aren't named, such as most elements' outer s, or in no orbital, as between the atoms. Most metals' empty p shells aren't projected on, so their neighbours' counts and shares take in part of that weight.", "The empty d shell of Ca is projected on for the shares, and not for the counts.", "The d shell of Ca is wide enough to take in part of the neighbours' states, so its weight at the Fermi level can be too high."], "values": {"filled_shells": {"Cu 3d": {"electrons_per_atom": 9.7, "centre_eV": -3.54, "lower_mark_eV": -4.7, "upper_mark_eV": -2.5}, "Si 3p": {"electrons_per_atom": 3.7, "centre_eV": -3.16, "lower_mark_eV": -6.0, "upper_mark_eV": -0.7}}, "states_at_the_fermi_level_per_eV_per_atom": 0.29, "mean_states_per_eV_per_atom_in_ranges_from_the_fermi_level": {"−1.5 to 0 eV": 0.4, "−0.3 to 0 eV": 0.32, "0 to 0.3 eV": 0.28, "0 to 1.5 eV": 0.31}, "shares_at_the_fermi_level_percent": {"Si 3p": 37, "Ca 3d": 24, "Cu 3d": 15, "the rest": 25}, "states_at_the_fermi_level_per_eV_per_atom_of_its_element": {"Ca 3d": 0.32, "Cu 3d": 0.085, "Si 3p": 0.37}}, "structure": {"cell": {"a": 15.093, "b": 4.026, "c": 9.621, "beta": 128.04}, "sites": [["Ca", "2a", 0, 0, 0], ["Ca", "4i", 0.3064, 0, 0.3056], ["Cu", "2c", 0, 0, 0.5], ["Cu", "4i", 0.1228, 0, 0.8496], ["Cu", "4i", 0.3056, 0, 0.6093], ["Cu", "4i", 0.4981, 0, 0.2753], ["Si", "4i", 0.1043, 0, 0.3919], ["Si", "4i", 0.3214, 0, 0.9868]], "relaxed_in": "r²SCAN", "starting_structure": "a calculated one from the Alexandria database"}, "ground_state": {"method": "r²SCAN", "program": "our DFT code", "energy_above_hull_meV_per_atom": 49, "magnetic_order": "none"}, "notes_on_the_results": {"notes": ["Within 1.5 eV of the Fermi level the density of states, per eV and atom and averaged over about 0.1 eV, is highest (0.50) at −1.00 eV. Within 1.5 eV of the Fermi level it is lowest (0.26) at +0.75 eV."]}, "run_times": {"this_property": ["Our DFT code, r²SCAN single point with density of states, 2 runs (14 atoms, 10×10×10 k-mesh, 18×18×18 k-mesh for the density of states): 4.1 to 16 min each on 16 vCPUs (AMD EPYC).", "Of these, the runs added for the analysis of the shells (methods run: r²SCAN) used 4.3 vCPU-hours.", "Of these, the runs added for the analysis of the Fermi level (methods run: r²SCAN) used 66 vCPU-minutes.", "A calculation may also rest on runs that weren't added for it."]}}